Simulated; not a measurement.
{"series": "Guests in place of Si at the (114)[1-10] symmetric tilt boundary of MoSi2 (C11b)", "what_changes": "the guest", "about": "These values are gathered from the members' own records, and the series may have further members that aren't given here. A pair of members is compared in the methods that have both. The methods disagree on it if two put it in opposite orders, each by more than any stated margin, and it's otherwise too close to tell if one is within that margin. Signs are counted likewise. A percentage is null where the mean size is within the margin. Agreement between methods doesn't show that they're right.", "quantities": [{"quantity": "segregation energy, in eV: the guest's lowest form at the boundary less its lowest in the bulk, so negative where it's bound", "methods_and_checks": [{"for": ["B in place of Si", "Al in place of Si", "P in place of Si", "S in place of Si", "Cl in place of Si", "Ti in place of Si", "Cu in place of Si", "As in place of Si", "Mo in place of Si", "Ru in place of Si", "Sb in place of Si", "W in place of Si"], "about": "r²SCAN relaxations, from a learned potential's search, with the other methods as single points on those structures, scaled to their own lattices. They're at 0 K, with one guest in a small periodic cell. A guest is kept to its named sort of site, in the bulk too, though it may prefer another. In our tests on 6 cases in conducting compounds, twice the area moved the lowest segregation energy by 0.03 eV on average (3% of the mean size, and at most 0.05 eV), and the change in the work of separation by 0.02 eV on average (2% of the mean size, and at most 0.03 eV). Harder searches on other potentials found a form over 0.05 eV lower, in the bulk or at the boundary, in 1 of 20 random cases, and on the faces in 1 of 20. The wider cells were of NiAl, RuAl and TiN, the searches were in those, ZrN and TaN, and neither had a silicide or an antisite. The perfect crystal's energy, from which a segregation energy counts, is corrected to a cell of 432 sites, by a method's own change there, or else by that of r²SCAN (or RPBE, for RPBE+D4). In MoSi2 and WSi2 a defect's energy can converge slowly with the cell's size. So a weak binding's sign may differ at a lower coverage. Too few measurements could be compared to pass or fail our segregation energies in conducting compounds. Against the only one, a loosely measured free energy in NiAl, r²SCAN bound the guest too strongly, by 438% of the measured size."}, {"for": ["Mn in place of Si", "Co in place of Si"], "about": "r²SCAN relaxations, from a learned potential's search, with the other methods as single points on those structures, scaled to their own lattices. They're at 0 K, with one guest in a small periodic cell. A guest is kept to its named sort of site, in the bulk too, though it may prefer another. In our tests on 6 cases in conducting compounds, twice the area moved the lowest segregation energy by 0.03 eV on average (3% of the mean size, and at most 0.05 eV), and the change in the work of separation by 0.02 eV on average (2% of the mean size, and at most 0.03 eV). Harder searches on other potentials found a form over 0.05 eV lower, in the bulk or at the boundary, in 1 of 20 random cases, and on the faces in 1 of 20. The wider cells were of NiAl, RuAl and TiN, the searches were in those, ZrN and TaN, and neither had a silicide or an antisite. The perfect crystal's energy, from which a segregation energy counts, is corrected to a cell of 432 sites, by a method's own change there, or else by that of r²SCAN (or RPBE, for RPBE+D4). In MoSi2 and WSi2 a defect's energy can converge slowly with the cell's size. So a weak binding's sign may differ at a lower coverage. Too few measurements could be compared to pass or fail our segregation energies in conducting compounds. Against the only one, a loosely measured free energy in NiAl, r²SCAN bound the guest too strongly, by 438% of the measured size."}], "members": [{"member": "B in place of Si", "r²SCAN": -1.49, "PBEsol": -1.35, "RPBE": -1.35}, {"member": "Al in place of Si", "r²SCAN": -0.03, "PBEsol": -0.11, "RPBE": -0.08}, {"member": "P in place of Si", "r²SCAN": -0.39, "PBEsol": -0.33, "RPBE": -0.34}, {"member": "S in place of Si", "r²SCAN": -1.19, "PBEsol": -1.05, "RPBE": -1.15}, {"member": "Cl in place of Si", "r²SCAN": -2.09, "PBEsol": -1.76, "RPBE": -1.83}, {"member": "Ti in place of Si", "r²SCAN": -1.49, "PBEsol": -1.48, "RPBE": -1.4}, {"member": "Mn in place of Si", "r²SCAN": -1.58, "PBEsol": -2.28, "RPBE": -1.88}, {"member": "Co in place of Si", "r²SCAN": -2.69, "PBEsol": -3.15, "RPBE": -2.81}, {"member": "Cu in place of Si", "r²SCAN": -1.32, "PBEsol": -1.29, "RPBE": -1.16}, {"member": "As in place of Si", "r²SCAN": -0.52, "PBEsol": -0.47, "RPBE": -0.47}, {"member": "Mo in place of Si", "r²SCAN": -3.1, "PBEsol": -3.12, "RPBE": -3.01}, {"member": "Ru in place of Si", "note": "In the perfect crystal's larger cell, r²SCAN's final single point has forces of up to 0.28 eV/Å, so that form may lie somewhat lower.", "r²SCAN": -4.06, "PBEsol": -3.85, "RPBE": -3.69}, {"member": "Sb in place of Si", "r²SCAN": -0.91, "PBEsol": -0.94, "RPBE": -0.98}, {"member": "W in place of Si", "r²SCAN": -2.86, "PBEsol": -2.8, "RPBE": -2.71}], "agreement": {"margin": 0.05, "PBEsol against r²SCAN": {"on_each_member's_sign": {"agree": 13, "disagree": 0, "too_close_to_tell": 1}, "on_each_pair's_order": {"agree": 87, "disagree": 2, "too_close_to_tell": 2}, "mean_difference": -0.0186, "mean_absolute_difference_as_percent_of_the_mean_size": 9.8, "mean_absolute_difference_in_changes_between_members_as_percent_of_their_mean_size": 20.2}, "RPBE against r²SCAN": {"on_each_member's_sign": {"agree": 13, "disagree": 0, "too_close_to_tell": 1}, "on_each_pair's_order": {"agree": 87, "disagree": 1, "too_close_to_tell": 3}, "mean_difference": 0.0614, "mean_absolute_difference_as_percent_of_the_mean_size": 8.2, "mean_absolute_difference_in_changes_between_members_as_percent_of_their_mean_size": 14.1}}}, {"quantity": "change in the ideal work of separation, in eV for each guest, when the boundary is parted into two free faces, with the guest in its lowest form on or just under either face", "methods_and_checks": [{"for": ["B in place of Si", "Al in place of Si", "P in place of Si", "S in place of Si", "Cl in place of Si", "Ti in place of Si", "Cu in place of Si", "As in place of Si", "Mo in place of Si", "Ru in place of Si", "Sb in place of Si", "W in place of Si"], "about": "r²SCAN relaxations, from a learned potential's search, with the other methods as single points on those structures, scaled to their own lattices. They're at 0 K, with one guest in a small periodic cell. A guest is kept to its named sort of site, in the bulk too, though it may prefer another. In our tests on 6 cases in conducting compounds, twice the area moved the lowest segregation energy by 0.03 eV on average (3% of the mean size, and at most 0.05 eV), and the change in the work of separation by 0.02 eV on average (2% of the mean size, and at most 0.03 eV). Harder searches on other potentials found a form over 0.05 eV lower, in the bulk or at the boundary, in 1 of 20 random cases, and on the faces in 1 of 20. The wider cells were of NiAl, RuAl and TiN, the searches were in those, ZrN and TaN, and neither had a silicide or an antisite. Too few measurements could be compared to pass or fail our changes to cohesion in conducting compounds. r²SCAN had the right sign for 0 of 2 guests that mechanical tests find to strengthen NiAl's boundaries, or for 2 of 2 with the guest left where the cut finds it. No other compound was checked."}, {"for": ["Mn in place of Si", "Co in place of Si"], "about": "r²SCAN relaxations, from a learned potential's search, with the other methods as single points on those structures, scaled to their own lattices. They're at 0 K, with one guest in a small periodic cell. A guest is kept to its named sort of site, in the bulk too, though it may prefer another. In our tests on 6 cases in conducting compounds, twice the area moved the lowest segregation energy by 0.03 eV on average (3% of the mean size, and at most 0.05 eV), and the change in the work of separation by 0.02 eV on average (2% of the mean size, and at most 0.03 eV). Harder searches on other potentials found a form over 0.05 eV lower, in the bulk or at the boundary, in 1 of 20 random cases, and on the faces in 1 of 20. The wider cells were of NiAl, RuAl and TiN, the searches were in those, ZrN and TaN, and neither had a silicide or an antisite. Too few measurements could be compared to pass or fail our changes to cohesion in conducting compounds. r²SCAN had the right sign for 0 of 2 guests that mechanical tests find to strengthen NiAl's boundaries, or for 2 of 2 with the guest left where the cut finds it. No other compound was checked."}], "members": [{"member": "B in place of Si", "note": "In r²SCAN, on the faces, the cell without the guest is magnetic, which may be an artefact. So its faces are metastable, and the value of a guest that disturbs them is unsure by up to about 0.4 eV.", "r²SCAN": 0.26, "PBEsol": 0.4, "RPBE": 0.33}, {"member": "Al in place of Si", "note": "In r²SCAN, on the faces, the cell without the guest is magnetic, which may be an artefact. So its faces are metastable, and the value of a guest that disturbs them is unsure by up to about 0.4 eV.", "r²SCAN": -0.02, "PBEsol": -0.09, "RPBE": 0.0}, {"member": "P in place of Si", "note": "In r²SCAN, on the faces, the cell without the guest is magnetic, which may be an artefact. So its faces are metastable, and the value of a guest that disturbs them is unsure by up to about 0.4 eV.", "r²SCAN": -0.81, "PBEsol": -0.72, "RPBE": -0.84}, {"member": "S in place of Si", "note": "Relaxed again without the guest, the host of the form that the cut leaves ends in another form, 0.40 eV below the clean parted cell in r²SCAN. The guest's energies there count from that host. If it takes that form only once the guest has gone, they're too high by as much. In r²SCAN, on the faces, the cell without the guest is magnetic, which may be an artefact. So its faces are metastable, and the value of a guest that disturbs them is unsure by up to about 0.4 eV.", "r²SCAN": -1.99, "PBEsol": -1.62, "RPBE": -1.81}, {"member": "Cl in place of Si", "note": "In r²SCAN, on the faces, the cell without the guest is magnetic, which may be an artefact. So its faces are metastable, and the value of a guest that disturbs them is unsure by up to about 0.4 eV.", "r²SCAN": -4.25, "PBEsol": -3.78, "RPBE": -4.18}, {"member": "Ti in place of Si", "note": "In r²SCAN, on the faces, the cell without the guest is magnetic, which may be an artefact. So its faces are metastable, and the value of a guest that disturbs them is unsure by up to about 0.4 eV.", "r²SCAN": 0.39, "PBEsol": 0.42, "RPBE": 0.42}, {"member": "Mn in place of Si", "note": "In r²SCAN, on the faces, the cell without the guest is magnetic, which may be an artefact. So its faces are metastable, and the value of a guest that disturbs them is unsure by up to about 0.4 eV.", "r²SCAN": 0.68, "PBEsol": 1.42, "RPBE": 1.01}, {"member": "Co in place of Si", "note": "In r²SCAN, on the faces, the cell without the guest is magnetic, which may be an artefact. So its faces are metastable, and the value of a guest that disturbs them is unsure by up to about 0.4 eV.", "r²SCAN": 1.48, "PBEsol": 1.51, "RPBE": 1.42}, {"member": "Cu in place of Si", "note": "In r²SCAN, on the faces, the cell without the guest is magnetic, which may be an artefact. So its faces are metastable, and the value of a guest that disturbs them is unsure by up to about 0.4 eV.", "r²SCAN": 0.74, "PBEsol": 0.63, "RPBE": 0.45}, {"member": "As in place of Si", "note": "In r²SCAN, on the faces, the cell without the guest is magnetic, which may be an artefact. So its faces are metastable, and the value of a guest that disturbs them is unsure by up to about 0.4 eV.", "r²SCAN": -1.35, "PBEsol": -1.09, "RPBE": -1.29}, {"member": "Mo in place of Si", "note": "Relaxed again without the guest, the host of the form that the cut leaves ends in another form, 0.39 eV below the clean parted cell in r²SCAN. The guest's energies there count from that host. If it takes that form only once the guest has gone, they're too high by as much. In r²SCAN, on the faces, the cell without the guest is magnetic, which may be an artefact. So its faces are metastable, and the value of a guest that disturbs them is unsure by up to about 0.4 eV.", "r²SCAN": 0.61, "PBEsol": 0.7, "RPBE": 0.61}, {"member": "Ru in place of Si", "note": "In the perfect crystal's larger cell, r²SCAN's final single point has forces of up to 0.28 eV/Å, so that form may lie somewhat lower. In r²SCAN, on the faces, the cell without the guest is magnetic, which may be an artefact. So its faces are metastable, and the value of a guest that disturbs them is unsure by up to about 0.4 eV.", "r²SCAN": 1.34, "PBEsol": 1.29, "RPBE": 1.22}, {"member": "Sb in place of Si", "note": "Relaxed again without the guest, the host of the lowest form on the faces ends in another form, 0.39 eV below the clean parted cell in r²SCAN. The guest's energies there count from that host. If it takes that form only once the guest has gone, they're too high by as much. In r²SCAN, on the faces, the cell without the guest is magnetic, which may be an artefact. So its faces are metastable, and the value of a guest that disturbs them is unsure by up to about 0.4 eV.", "r²SCAN": -2.26, "PBEsol": -2.03, "RPBE": -2.01}, {"member": "W in place of Si", "note": "Relaxed again without the guest, the host of the form that the cut leaves ends in another form, 0.39 eV below the clean parted cell in r²SCAN. The guest's energies there count from that host. If it takes that form only once the guest has gone, they're too high by as much. In r²SCAN, on the faces, the cell without the guest is magnetic, which may be an artefact. So its faces are metastable, and the value of a guest that disturbs them is unsure by up to about 0.4 eV.", "r²SCAN": 0.52, "PBEsol": 0.59, "RPBE": 0.51}], "agreement": {"margin": 0.05, "PBEsol against r²SCAN": {"on_each_member's_sign": {"agree": 13, "disagree": 0, "too_close_to_tell": 1}, "on_each_pair's_order": {"agree": 86, "disagree": 3, "too_close_to_tell": 2}, "mean_difference": 0.164, "mean_absolute_difference_as_percent_of_the_mean_size": 16.5, "mean_absolute_difference_in_changes_between_members_as_percent_of_their_mean_size": 14.6}, "RPBE against r²SCAN": {"on_each_member's_sign": {"agree": 13, "disagree": 0, "too_close_to_tell": 1}, "on_each_pair's_order": {"agree": 87, "disagree": 3, "too_close_to_tell": 1}, "mean_difference": 0.0357, "mean_absolute_difference_as_percent_of_the_mean_size": 9.1, "mean_absolute_difference_in_changes_between_members_as_percent_of_their_mean_size": 9.6}}}]}